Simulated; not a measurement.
{"formula": "Mg2InBi", "space_group": "P2_1/m", "property": "orbital make-up of the electronic states", "method": {"name": "r²SCAN+rVV10, with Löwdin's projections of the states", "program": "our DFT code", "known_error": "In our tests on 61 crystals, our DFT code and VASP agreed within 0.05 eV on a centre and 1 point on a share nine times in ten, but another choice of orbitals often changes a share by 10 to 60% of itself, and typically moves a centre by 0.1 eV, or by 0.3 for an early metal's d and 0.7 for a metal's p."}, "notes": ["Our DFT code projects the states on free atoms' orbitals, made orthogonal by Löwdin's method, and our own script averages over energy, so counts and shares are approximate.", "A shell's centre is the mean energy of the middle 80% of its filled states, over all its element's atoms, and its marks are the means around their 10% and 90% points. Its count includes its share of the bonds, so a formally empty shell has one too.", "Energies are from the Fermi level, and states are counted down to −17 eV. A shell may have gaps between its marks, so its centre is a mean and needn't be a level. Weight in a distant band can pull a mark far out, and the centre too.", "Densities of states are of both spins, and are converged to about 5%, except beside narrow peaks and in dips. Those at the Fermi level are averaged over about 0.1 eV, so beside a steep edge they take in its tail.", "The rest of the states lies in shells that aren't named, such as most elements' outer s, or in no orbital, as between the atoms. Most metals' empty p shells aren't projected on, so their neighbours' counts and shares take in part of that weight.", "These states are calculated without spin–orbit coupling, which would split Bi 6p and In 5p."], "structure": {"cell": {"a": 6.24, "b": 5.053, "c": 6.623, "beta": 104.56}, "sites": [["Mg", "2e", 0.151, 0.25, 0.0864], ["Mg", "2e", 0.2832, 0.25, 0.6375], ["In", "2e", 0.6458, 0.25, 0.0769], ["Bi", "2e", 0.7883, 0.25, 0.6394]], "relaxed_in": "r²SCAN+rVV10", "starting_structure": "a calculated one from the Alexandria database"}, "values": {"filled_shells": {"In 5s": {"electrons_per_atom": 1.5, "centre_eV": -5.31, "lower_mark_eV": -7.9, "upper_mark_eV": -1.3}, "In 5p": {"electrons_per_atom": 2.6, "centre_eV": -3.11, "lower_mark_eV": null, "upper_mark_eV": -0.6}, "Bi 6s": {"electrons_per_atom": 1.9, "centre_eV": -11.19, "lower_mark_eV": -11.8, "upper_mark_eV": -6.7}, "Bi 6p": {"electrons_per_atom": 4.3, "centre_eV": -2.8, "lower_mark_eV": -5.2, "upper_mark_eV": -0.9}}, "states_at_the_fermi_level_per_eV_per_atom": 0.28, "mean_states_per_eV_per_atom_in_ranges_from_the_fermi_level": {"−1.5 to 0 eV": 0.36, "−0.3 to 0 eV": 0.3, "0 to 0.3 eV": 0.28, "0 to 1.5 eV": 0.39}, "shares_at_the_fermi_level_percent": {"In 5p": 32, "Bi 6p": 30, "In 5s": 8, "Bi 6s": 2, "the rest": 27}, "states_at_the_fermi_level_per_eV_per_atom_of_its_element": {"In 5s": 0.09, "In 5p": 0.35, "Bi 6s": 0.026, "Bi 6p": 0.34}}, "ground_state": {"method": "r²SCAN+rVV10", "program": "our DFT code", "energy_above_hull_meV_per_atom": 92, "magnetic_order": "none"}, "notes_on_the_results": {"notes": ["Part of In 5p lies far down, among the s bands, which pull its lower mark down to −7.6 eV, so that isn't given as a value.", "Within 1.5 eV of the Fermi level the density of states, per eV and atom and averaged over about 0.1 eV, is highest (0.63) at the upper end of that range. Within 1.5 eV of the Fermi level it is lowest (0.25) at −0.65 eV."]}, "run_times": {"this_property": ["Our DFT code, r²SCAN+rVV10 single point with density of states (8 atoms, 252 k-points, 1,430-point k-mesh for the density of states): 25 s on 16 vCPUs (AMD EPYC)."]}}